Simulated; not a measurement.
{"formula": "KRh2As2", "space_group": "I4/mmm", "property": "electron–phonon coupling and superconductivity", "method": {"name": "Harmonic phonons and their coupling to the electrons by linear response in r²SCAN, without spin–orbit coupling, and then the isotropic Eliashberg equations, with an assumed μ* of 0.13, the conventional value (arXiv:cond-mat/9604124), which we take at the phonons' root mean square energy", "program": "dft", "known_error": "In our tests on 39 superconductors it gave 0.3 to 5.5 times the measured transition temperature, and typically 1.3 times, on 20 its λ was typically 1.5 times the value inferred from experiment, and a few metals that hardly superconduct, or don't, got transitions of up to 12 K."}, "notes": ["The mesh of phonons stands for a supercell 11 Å wide. The electrons' smearing of 0.4 eV, with which the phonons were calculated, can hide a weak charge-density wave. For the sums over the Fermi surface, the phonons and their coupling were interpolated onto a much denser mesh.", "A transition temperature of zero means that none was found down to 0.1 K."], "caution": "Some of these results are doubtful; see the notes after them.", "values": {"electron_phonon_coupling_lambda": 0.25, "lambda_by_the_element_that_moves": {"K": 0.03, "Rh": 0.11, "As": 0.11}, "three_lowest_branches_share_of_lambda_percent": 31, "most_strongly_coupled_share_of_the_zone_that_gives_half_of_lambda_percent": 30, "superconducting_temperature_K": 0.0, "superconducting_temperature_at_other_mu_star_K": {"0.10": 0, "0.16": 0}, "superconducting_temperature_anisotropic_K": 0.0, "sommerfeld_coefficient_with_phonon_enhancement_mJ_per_K2_per_mol_of_formula_units": 4.3, "states_of_both_spins_at_fermi_level_per_eV_per_atom": 0.29, "plasma_energy_eV": 3.4, "root_mean_square_fermi_speed_1e6_m_per_s": 0.57, "coupling_weighted_logarithmic_mean_phonon_energy_meV": 15, "coupling_weighted_root_mean_square_phonon_energy_meV": 18, "lambda_times_mean_square_phonon_energy_meV2": 84, "phonon_energy_below_which_half_of_lambda_lies_meV": 17, "highest_phonon_energy_meV": 35}, "structure": {"cell": {"a": 3.997, "c": 13.425}, "sites": [["K", "2a", 0, 0, 0], ["Rh", "4d", 0, 0.5, 0.25], ["As", "4e", 0, 0, 0.3524]], "relaxed_in": "r²SCAN", "starting_structure": "a calculated one from the Materials Project"}, "ground_state": {"method": "r²SCAN", "program": "dft", "energy_above_hull_meV_per_atom": 0, "magnetic_order": "none"}, "notes_on_the_results": {"notes": ["With an eighth of the points on the mesh for the Fermi surface, λ comes out 1% higher. The full mesh's density of states is within 3% of the converged one. The phonons' own mesh wasn't refined. At q = (0.5, 0, 0.5) in the reciprocal axes of the cell that is given, where a distortion would double the primitive cell, the phonons are merely interpolated, so an instability there could be missed."]}, "run_times": {"this_property": ["r²SCAN single point, 2 runs (5 atoms): 5 s (100 k-points) and 10 s (800 k-points) on 4 vCPUs (Intel Xeon).", "r²SCAN relaxation (5 atoms, 400 k-points, 2 steps): 9 s on 4 vCPUs (Intel Xeon).", "r²SCAN DFPT electron–phonon coupling with its ground state, Boltzmann resistivity and Eliashberg equations (5 atoms, 432 k-points, 16-point q-mesh, 8,192-point fine k- and q-mesh): 27 min on 60 vCPUs (Intel Xeon).", "Together these used 27 vCPU-hours."]}}